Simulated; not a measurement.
{"formula": "Mn4SnS8", "space_group": "R-3m", "property": "electric field gradients and quadrupole couplings", "method": {"name": "r²SCAN", "program": "dft", "known_error": "In our tests on 74 crystals, none a known magnet or with a U, 83 quadrupole couplings lay typically 10% from the measured ones, but small ones can be far off, and in four salts with nearly degenerate d orbitals Fe's Mössbauer splittings were mostly 1.6 to 3 times too large."}, "notes": ["The gradients are for atoms at rest. Vzz is the tensor's principal value of largest size. A coupling is the size of eQVzz/h, for the isotope's tabulated quadrupole moment Q (Stone, IAEA, INDC(NDS)-0833, 2021). A site's number counts its element's sites in the structure's order.", "Spin–orbit coupling is left out, which can move the gradients at and beside Sn. In our tests it moved some heavy elements' by next to nothing, and Bi's in Bi₂Se₃ by over half.", "The gradients are those of the magnetic state, whose order, uneven filling of the orbitals or slight distortion can give a site a gradient or an asymmetry that the structure's symmetry forbids. Where it makes a site's atoms differ, the largest is given. An NQR line leaves out the hyperfine field of that order, which would split it.", "The remaining notes are on the crystal's structure and ground state.", "Without a U, r²SCAN can turn an insulating sulfide or selenide with moments into a metal, as r²SCAN did GaV₄S₈ in our tests, though most such metals had no gap in HSE06 either.", "r²SCAN can give a metal moments that are too large, or that the real one lacks, and can choose the wrong order."], "caution": "Some of these results are doubtful; see the notes after them.", "values": {"sites": {"Mn1": {"Vzz_1e21_V_per_m2": -0.34, "asymmetry": 0.0, "Vzz_axis": "along c", "isotope": "55Mn", "quadrupole_coupling_size_MHz": 2.73, "highest_NQR_line_MHz": 0.82}, "Mn2": {"Vzz_1e21_V_per_m2": 0.61, "asymmetry": 0.7, "Vzz_axis": "at 23° to its shortest bond (to S)", "isotope": "55Mn", "quadrupole_coupling_size_MHz": 4.87, "highest_NQR_line_MHz": 1.35}, "Sn": {"Vzz_1e21_V_per_m2": -4.39, "asymmetry": 0.0}, "S1": {"Vzz_1e21_V_per_m2": -2.74, "asymmetry": 0.0, "isotope": "33S", "quadrupole_coupling_size_MHz": 4.6, "highest_NQR_line_MHz": 2.3}, "S2": {"Vzz_1e21_V_per_m2": 2.24, "asymmetry": 0.68, "isotope": "33S", "quadrupole_coupling_size_MHz": 3.75, "highest_NQR_line_MHz": 2.02}}}, "structure": {"cell": {"a": 6.968, "c": 19.128}, "sites": [["Mn", "3a", 0, 0, 0], ["Mn", "9e", 0.5, 0, 0], ["Sn", "3b", 0, 0, 0.5], ["S", "6c", 0, 0, 0.2668], ["S", "18h", 0.1637, 0.8363, 0.596]], "relaxed_in": "r²SCAN", "starting_structure": "a calculated one from the Alexandria database"}, "ground_state": {"method": "r²SCAN", "program": "dft", "energy_above_hull_meV_per_atom": 66, "magnetic_order": "ferromagnetic"}, "notes_on_the_results": {"notes": ["At Mn2, a coarser mesh of k-points changes the gradient by 7%.", "By Löwdin's projections, Mn1's d orbitals hold 5.38 electrons, and dxy + dx²−y² − (dxz + dyz)/2 − dz² is +0.02, with z along the axis of Vzz; Mn2's d orbitals hold 5.36 electrons, and dxy + dx²−y² − (dxz + dyz)/2 − dz² is +0.05, with z along the axis of Vzz. These counts move charge from anions to cations, so they compare only between sites with like neighbours, and to about 0.03 electron. A positive imbalance makes Vzz more positive, but uneven p orbitals, which aren't counted, often outweigh it.", "At Sn, S1 and S2, a coarser mesh of k-points may change the gradient by up to a quarter, or by 0.04 × 10²¹ V/m² where it is small."]}, "run_times": {"this_property": ["r²SCAN single point with electric field gradients, 2 runs (13 atoms, spin-polarised): 28 s (7×7×7 k-mesh) and 39 s (9×9×9 k-mesh) on 16 vCPUs (AMD EPYC).", "r²SCAN single point (13 atoms, 7×7×7 k-mesh, spin-polarised): 26 s on 16 vCPUs (AMD EPYC).", "Together these used 25 vCPU-minutes."]}}